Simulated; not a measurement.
{"formula": "Sc3Pt2Si4", "space_group": "C2/m", "property": "plasma frequency and Fermi velocity", "method": {"name": "r²SCAN", "program": "The DFT code and BoltzTraP2 26.3.1", "known_error": "In our tests on 28 metals, its plasma frequencies missed the measured ones by 13% in the median and were mostly too high, most of all in the magnets Fe and FeSn, at 1.7 and 2.6 times the measured."}, "notes": ["BoltzTraP2 interpolated the bands from 1014 irreducible k-points. The sums over the Fermi surface are at 300 K, without spin–orbit coupling. The plasma frequency is Drude's, unscreened. All electrons are taken to have one mean free path λ, which isn't calculated. Correlations that make electrons heavier are left out."], "values": {"plasma_frequency_eV": 3.05, "rms_fermi_velocity_1e5_m_per_s": 3.95, "resistivity_times_mean_free_path_1e-16_ohm_m2": 22.6, "lowest_plasma_frequency_eV": 2.38, "highest_plasma_frequency_eV": 3.55, "resistivity_times_mean_free_path_along_best_axis_1e-16_ohm_m2": 17.7, "resistivity_times_mean_free_path_along_worst_axis_1e-16_ohm_m2": 35.7}, "structure": {"cell": {"a": 9.813, "b": 4.132, "c": 7.896, "beta": 109.11}, "sites": [["Sc", "2a", 0, 0, 0], ["Sc", "4i", 0.364, 0, 0.3084], ["Pt", "4i", 0.3481, 0, 0.6869], ["Si", "4i", 0.0939, 0, 0.4276], ["Si", "4i", 0.2727, 0, 0.9395]], "relaxed_in": "r²SCAN", "starting_structure": "a calculated one from the Alexandria database"}, "ground_state": {"method": "r²SCAN", "program": "dft", "energy_above_hull_meV_per_atom": 40, "magnetic_order": "none"}, "notes_on_the_results": {"notes": ["The plasma frequency is 3.55 eV at 7° from [10−1], 3.10 along b and 2.38 at 20° from [101], with a root mean square of 3.05. On their own k-mesh, these sums have 0.38 states per eV and atom at the Fermi level.", "The resistivity times λ is 17.7 × 10⁻¹⁶ Ω m² at 18° from a, 20.8 along b and 35.7 at 18° from the normal to the ab plane, with a harmonic mean of 22.6."]}, "run_times": {"this_property": ["r²SCAN single point with band energies, 5 runs (9 atoms, 375 k-points): from 8 s (bands at 404 k-points) to 15 s (bands at 1,014 k-points) on 16 vCPUs (AMD EPYC), summing to 54 s.", "BoltzTraP2, band interpolation and Boltzmann transport, 3 runs (9 atoms, 5 bands): from 3 s (134 irreducible k-points) to 5 s (1,014 irreducible k-points) on 4 vCPUs (Intel Xeon), summing to 12 s.", "Together these used 15 vCPU-minutes."]}}